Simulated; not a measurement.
{"reaction": "ReCp(CO)2(py) → ReCp(CO)2 + pyridine", "what": "Loss of py from dicarbonyl(cyclopentadienyl)(pyridine)rhenium as a neutral molecule, in the gas", "ligands": {"Cp": "cyclopentadienyl", "CO": "carbonyl", "py": "pyridine"}, "about": "Each species is calculated as one uncharged molecule in vacuum, in its lowest form found, whatever its form in a real solid, liquid or vapour. Molecules are chosen to fill series, and some have never been made.", "series": ["Loss of L from ReCp(CO)2L as a neutral molecule, in the gas"], "method": {"program": "The DFT code, in Gaussian basis sets, with all electrons and scalar relativity (X2C).", "structures": "Shapes, conformers and spins were searched with the learned potential OrbMol-v2. The lowest few of each spin were then relaxed in PBE0-D3(BJ), which also gave the harmonic vibrations. That used x2c-TZVPPall on C and H, and the energies' basis on other atoms.", "energies": "Single points on those structures, each with a search for lower electronic states, in x2c-TZVPPall (quadruple zeta from K on) with added diffuse functions, and with no counterpoise correction. Open shells are unrestricted, and so is a singlet where that lowers it. Each species has the spin that is lowest in ωB97M-V, which is the main method. ωB97M(2) is a double hybrid. Its second-order term can fail badly for a partly filled d shell, above all in the first row.", "CCSD(T)": "On restricted Hartree–Fock orbitals, in x2c-TZVPPall, plus MP2's change on going to x2c-QZVPPall with added diffuse functions. Hf to Hg instead have cc-pwCVTZ-PP and cc-pwCVQZ-PP, with core potentials. The valence is correlated, with any shells just under it, and the rest is frozen. It isn't extrapolated to a complete basis.", "thermal_terms": "An ideal gas at 1 bar, of rigid rotors with PBE0-D3(BJ)'s unscaled harmonic vibrations. The entropy of modes under about 100 cm⁻¹ is damped by Grimme's formula. Only one conformer counts, so entropies and free energies of floppy molecules are rough. All the methods share these terms, and the spin–orbit shift.", "charges_and_bond_orders": "Intrinsic charges and spin populations come from the DFT code's own form of intrinsic atomic orbitals, and bond orders are Wiberg–Mayer indices in similar orbitals.", "spin_orbit_coupling": "Its shift is that of self-consistent two-component PBE0, in a triple-zeta basis with spin–orbit core potentials on heavy atoms. A light degenerate radical has its first-order lowering instead, and a free F, Cl or Br atom has its hydride's shift plus that lowering (an atom's from the DFT code's built-in PBE atom)."}, "check_against_measurements": "This reaction counts as unchecked, as the check had too few cases like it. On 25 measured binding enthalpies of neutral ligands (mostly CO on transition metals, and amines and ethers on group 13), ωB97M-V is off by a mean of 13 kJ/mol (12%), and misses the marks that were set beforehand.", "check_of_the_search": "Of 139 random reactions that were searched again, with 2.5 times the effort and other random starts, 0 of 263 species and 2 of 32 saddles came out over 4 kJ/mol lower. The largest fall in a barrier was 41 kJ/mol (13%). The reaction enthalpies moved by a mean of 0.1 kJ/mol (0.04%). That leaves out 1 whose repeat hadn't ended.", "products_less_reactants": {"enthalpy_at_298_K_kJ_per_mol": {"ωB97M-V": 181.4, "PBE0-D3(BJ)": 188.8, "r²SCAN-D4": 192.8, "ωB97M(2)": 199.4, "CCSD(T)": 191.1}, "agreement": "The 5 values agree on its sign. They span 18 kJ/mol, or 10% of ωB97M-V's.", "its_parts_kJ_per_mol": {"ωB97M-V electronic energy": 192.4, "spin–orbit shift": -4.2, "PBE0-D3(BJ) zero-point energy": -6.0, "heating to 298 K": -0.8}, "PBE0-D3(BJ)_entropy_at_298_K_J_per_mol_K": 168, "ωB97M-V_Gibbs_energy_at_1_bar_kJ_per_mol": {"298 K": 131, "500 K": 95, "700 K": 59}, "D3(BJ)_dispersion's_part_of_PBE0's_value_kJ_per_mol": 21.7}, "the_broken_bond_in_PBE0-D3(BJ)": {"ligand": "py", "distances_Å": {"Re–N": 2.13}, "bond_order": 0.49, "relaxed_force_constant_N_per_m": 183, "ligand's_intrinsic_charge_e": 0.19, "ligand's_Bader_charge_e": 0.05, "electronic_energy_to_part_the_unrelaxed_fragments_kJ_per_mol": 206, "their_relaxation_afterwards_kJ_per_mol": {"the rest": -4, "the ligand": -2}}, "ceilings_on_the_rate": {"method": "A rough ceiling, as no path was searched: the equilibrium constant, times the rate at which the two products would rejoin if every collision of hard spheres 5 Å across did so, and at most kT/h. A barrier to rejoining, a change of spin or the need to line up makes the real rate lower, perhaps by powers of ten. It's the forward rate alone, in the high-pressure limit, so a small molecule at a reactor's pressure can be far slower, and a surface far faster. The rates aren't checked against measurements, and an error of 10 kJ/mol changes one 8-fold at 300 °C. The methods share their entropies, whose error can be tenfold too, and isn't in the spread.", "200 °C": {"log10_of_the_rate_per_s": {"ωB97M-V": -1.3, "PBE0-D3(BJ)": -2.1, "r²SCAN-D4": -2.6, "ωB97M(2)": -3.3, "CCSD(T)": -2.4}, "spread_across_methods_in_powers_of_ten": 2.0, "in_ωB97M-V": {"set_by": "the products' parting", "ΔH_kJ_per_mol": 179, "log10_of_the_prefactor_of_exp(−ΔH/RT)_per_s": 18.4}}, "300 °C": {"log10_of_the_rate_per_s": {"ωB97M-V": 2.2, "PBE0-D3(BJ)": 1.5, "r²SCAN-D4": 1.2, "ωB97M(2)": 0.6, "CCSD(T)": 1.3}, "spread_across_methods_in_powers_of_ten": 1.6, "in_ωB97M-V": {"set_by": "the products' parting", "ΔH_kJ_per_mol": 177, "log10_of_the_prefactor_of_exp(−ΔH/RT)_per_s": 18.4}}, "400 °C": {"log10_of_the_rate_per_s": {"ωB97M-V": 4.7, "PBE0-D3(BJ)": 4.1, "r²SCAN-D4": 3.8, "ωB97M(2)": 3.3, "CCSD(T)": 3.9}, "spread_across_methods_in_powers_of_ten": 1.4, "in_ωB97M-V": {"set_by": "the products' parting", "ΔH_kJ_per_mol": 176, "log10_of_the_prefactor_of_exp(−ΔH/RT)_per_s": 18.3}}}, "species": [{"species": "ReCp(CO)2(py)", "name": "dicarbonyl(cyclopentadienyl)(pyridine)rhenium", "formula": "C12H10NO2Re", "spin": "singlet", "spins_tried": ["singlet", "triplet", "quintet"], "starts_relaxed": {"by the learned potential": 46, "by DFT, until clearly higher": 7}, "in_PBE0-D3(BJ)": {"bonds_to_the_centre": [{"ligand": "Cp", "count": 1, "binds": "by 5 of its 5 possible donor atoms", "distances_Å": {"Re–C": [2.232, 2.233, 2.306, 2.306, 2.32]}, "sum_of_those_bonds'_orders": 1.38, "ligand's_intrinsic_charge_e": -0.37}, {"ligand": "CO", "count": 2, "distances_Å": {"Re–C": 1.885}, "bond_order": 1.28, "relaxed_force_constant_N_per_m": 410, "ligand's_intrinsic_charge_e": -0.21}, {"ligand": "py", "count": 1, "distances_Å": {"Re–N": 2.13}, "bond_order": 0.49, "relaxed_force_constant_N_per_m": 183, "ligand's_intrinsic_charge_e": 0.19}], "angles_degrees": {"C–Re–C": [89], "C–Re–Cp": [126], "C–Re–N": [92, 93], "Cp–Re–N": [121]}, "centre's_charge_e": {"intrinsic": 0.59, "Bader": 1.21}, "dipole_moment_D": 6.72, "highest_filled_level_eV": -5.47, "orbital_gap_eV": 3.66, "zero_point_energy_kJ_per_mol": 507.7, "entropy_at_298_K_J_per_mol_K": 511, "strongest_harmonic_infrared_bands_[cm⁻¹,km/mol]": [[710, 44], [809, 32], [1517, 39], [1975, 1169], [2029, 1130]], "atoms_Å": "Re 0.000 0.000 0.000; C 0.107 1.129 2.024; C -0.889 0.129 2.124; C -1.881 0.416 1.129; C -1.490 1.600 0.446; C -0.255 2.055 1.015; H 1.011 1.170 2.613; H -0.910 -0.683 2.833; H -2.790 -0.139 0.963; H -2.053 2.099 -0.326; H 0.284 2.948 0.744; C -0.504 -1.738 -0.528; O -0.878 -2.798 -0.812; C 0.209 0.472 -1.813; O 0.291 0.821 -2.916; C 2.418 -1.664 0.840; C 3.735 -1.977 1.108; C 4.737 -1.119 0.687; C 4.366 0.026 0.002; C 3.028 0.272 -0.230; N 2.049 -0.549 0.187; H 1.611 -2.315 1.144; H 3.961 -2.893 1.638; H 5.779 -1.341 0.880; H 5.102 0.729 -0.364; H 2.703 1.149 -0.771"}}, {"species": "ReCp(CO)2", "name": "dicarbonyl(cyclopentadienyl)rhenium", "formula": "C7H5O2Re", "spin": "singlet", "spins_tried": ["singlet", "triplet", "quintet"], "electronic_energies_of_other_low_spins_over_this_one_kJ_per_mol": {"triplet": {"ωB97M-V": 24.9, "PBE0-D3(BJ)": 25.3, "r²SCAN-D4": 21.1, "ωB97M(2)": 41.5}}, "starts_relaxed": {"by the learned potential": 58, "by DFT, until clearly higher": 3}, "in_PBE0-D3(BJ)": {"bonds_to_the_centre": [{"ligand": "Cp", "count": 1, "binds": "by 5 of its 5 possible donor atoms", "distances_Å": {"Re–C": [2.175, 2.175, 2.283, 2.284, 2.301]}, "sum_of_those_bonds'_orders": 1.75, "ligand's_intrinsic_charge_e": -0.24}, {"ligand": "CO", "count": 2, "distances_Å": {"Re–C": 1.898}, "bond_order": 1.25, "relaxed_force_constant_N_per_m": 385, "ligand's_intrinsic_charge_e": -0.16}], "angles_degrees": {"C–Re–C": [91], "C–Re–Cp": [124]}, "centre's_charge_e": {"intrinsic": 0.55, "Bader": 1.07}, "dipole_moment_D": 4.25, "highest_filled_level_eV": -6.11, "orbital_gap_eV": 3.31, "zero_point_energy_kJ_per_mol": 267.4, "entropy_at_298_K_J_per_mol_K": 398, "strongest_harmonic_infrared_bands_[cm⁻¹,km/mol]": [[532, 24], [623, 38], [818, 29], [2007, 1352], [2065, 1058]], "atoms_Å": "Re 0.000 0.000 0.000; C 1.461 1.336 -0.900; C 1.381 1.757 0.468; C 1.803 0.665 1.265; C 2.205 -0.408 0.432; C 1.969 -0.001 -0.923; H 1.239 1.939 -1.766; H 1.062 2.723 0.824; H 1.810 0.649 2.345; H 2.612 -1.351 0.756; H 2.194 -0.573 -1.808; C -1.444 0.913 -0.826; O -2.233 1.532 -1.396; C -0.480 -1.622 -0.862; O -0.664 -2.595 -1.454"}}, {"species": "pyridine", "name": "pyridine", "formula": "C5H5N", "smiles": "c1ccncc1", "spin": "singlet"}], "run_times": ["search over shapes, conformers and spins, with the learned potential OrbMol-v2, 3 runs (11 to 26 atoms): 12 to 241 s each on 4 vCPUs (AMD EPYC, Intel Xeon).", "PBE0-D3(BJ) relaxations and vibrations, in the DFT code (26 atoms): 3,600 s on 16 vCPUs (Intel Xeon).", "single points in four functionals, with PBE0's charges and bond orders, in the DFT code (26 atoms): 368 s on 16 vCPUs (AMD EPYC).", "PBE0-D3(BJ) relaxations and vibrations, in the DFT code (15 atoms): 1,970 s on 8 vCPUs (AMD EPYC).", "single points in four functionals, with PBE0's charges and bond orders, in the DFT code, 2 runs (15 atoms): 318 to 714 s each on 8 vCPUs (AMD EPYC).", "PBE0-D3(BJ) relaxations and vibrations, in the DFT code (11 atoms): 23 s on 4 vCPUs (AMD EPYC).", "single points in four functionals, with PBE0's charges and bond orders, in the DFT code (11 atoms): 44 s on 4 vCPUs (AMD EPYC).", "PBE0 single points without and with spin–orbit coupling, in the DFT code (26 atoms): 40 s on 16 vCPUs (AMD EPYC).", "CCSD(T) in a triple-zeta basis, and MP2 in a quadruple-zeta one, in the DFT code (26 atoms): 102 s on one H200.", "PBE0 single points without and with spin–orbit coupling, in the DFT code (15 atoms): 28 s on 8 vCPUs (AMD EPYC).", "CCSD(T) in a triple-zeta basis, and MP2 in a quadruple-zeta one, in the DFT code (15 atoms): 425 s on 32 vCPUs (AMD EPYC).", "PBE0 single points without and with spin–orbit coupling, in the DFT code (11 atoms): 5 s on 4 vCPUs (AMD EPYC).", "CCSD(T) in a triple-zeta basis, and MP2 in a quadruple-zeta one, in the DFT code (11 atoms): 17 s on 16 vCPUs (AMD EPYC).", "PBE0-D3(BJ) single points of the two unrelaxed fragments, in the DFT code (15 atoms): 73 s on 8 vCPUs (AMD EPYC)."]}